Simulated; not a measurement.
{"formula": "BaCaTaN3", "space_group": "Cmcm", "property": "Seebeck coefficient against doping and temperature", "of": {"carriers": "holes"}, "method": {"name": "Boltzmann equation at a constant relaxation time, on r²SCAN's bands with spin–orbit coupling", "program": "The DFT code and BoltzTraP2 26.3.1", "known_error": "In our only tests with gaps over 1 eV in r²SCAN, on three oxides and TiCoSb, whose gaps reach 2.2 eV, it fell short of all 14 measured coefficients, typically by a third."}, "notes": ["BoltzTraP2 interpolated the bands from 436 k-points that symmetry leaves distinct, and misses further points near the edges by about 1 meV.", "Each mass is that of one parabolic band with as many holes and the same conductivity or Seebeck coefficient.", "The values without an axis are for grains of all orientations side by side.", "While one sign of carrier conducts, the coefficient depends on how the relaxation time changes with energy, and not on its length. The second set of values has scattering in proportion to the density of states, which in doped crystals missed measurements by more, nearly always falling short, and sometimes had the wrong sign.", "Doping only moves the Fermi level in the static crystal's bands, which is crude at 10²¹ per cm³. Phonon drag and polarons are left out, and whether the crystal can be so doped or so heated isn't calculated.", "The remaining notes are on the crystal's structure and ground state.", "The gap in r²SCAN is typically 20 to 30% too narrow, by our tests."], "caution": "Some of these results are doubtful; see the notes after them.", "values": {"net_doping_per_cm3": [1e+18, 1e+19, 1e+20, 1e+21], "seebeck_coefficient_microvolt_per_K": {"300 K": [657, 461, 278, 123], "600 K": [765, 567, 370, 182], "900 K": [807, 609, 411, 216]}, "seebeck_coefficient_with_scattering_by_density_of_states_microvolt_per_K": {"300 K": [494, 300, 140, 78], "600 K": [669, 472, 283, 141], "900 K": [751, 553, 358, 184]}, "seebeck_coefficient_by_axis_microvolt_per_K": {"a": {"300 K": [670, 474, 292, 134], "600 K": [780, 582, 385, 194], "900 K": [818, 620, 421, 224]}, "b": {"300 K": [601, 404, 218, 63], "600 K": [712, 513, 318, 146], "900 K": [781, 583, 386, 205]}, "c": {"300 K": [656, 460, 276, 119], "600 K": [759, 561, 364, 174], "900 K": [801, 602, 404, 209]}}, "conductivity_over_relaxation_time_1e18_per_ohm_m_s": {"300 K": [0.032, 0.32, 3.1, 28], "600 K": [0.027, 0.27, 2.7, 25], "900 K": [0.025, 0.24, 2.4, 23]}, "conductivity_over_relaxation_time_by_axis_1e18_per_ohm_m_s": {"a": {"300 K": [0.033, 0.33, 3.2, 32], "600 K": [0.032, 0.32, 3.2, 31], "900 K": [0.03, 0.3, 3.0, 30]}, "b": {"300 K": [0.0064, 0.064, 0.57, 3.0], "600 K": [0.0034, 0.034, 0.32, 2.4], "900 K": [0.0025, 0.025, 0.25, 2.2]}, "c": {"300 K": [0.056, 0.55, 5.4, 48], "600 K": [0.046, 0.46, 4.6, 42], "900 K": [0.041, 0.41, 4.0, 38]}}, "fermi_level_below_the_valence_band_top_eV": {"300 K": [-0.11, -0.05, 0.02, 0.1], "600 K": [-0.3, -0.19, -0.06, 0.08], "900 K": [-0.52, -0.34, -0.16, 0.03]}, "conductivity_mass_in_electron_masses": {"300 K": [0.89, 0.89, 0.92, 1.0], "600 K": [1.0, 1.0, 1.1, 1.1], "900 K": [1.1, 1.1, 1.2, 1.2]}, "seebeck_mass_in_electron_masses": {"300 K": [3.6, 3.6, 4.0, 4.6], "600 K": [4.1, 4.1, 4.1, 4.1], "900 K": [3.8, 3.8, 3.8, 3.7]}, "highest_power_factor_over_relaxation_time_1e10_W_per_m_K2_s": {"300 K": 42, "600 K": 84, "900 K": 110}, "doping_at_that_power_factor_per_cm3": {"300 K": 8e+20, "600 K": 1e+21, "900 K": 1e+21}, "seebeck_coefficient_at_that_power_factor_microvolt_per_K": {"300 K": 137, "600 K": 182, "900 K": 216}, "gap_of_these_bands_eV": 2.34}, "structure": {"cell": {"a": 6.022, "b": 11.388, "c": 5.809}, "sites": [["Ba", "4c", 0, 0.2468, 0.25], ["Ca", "4c", 0, 0.9299, 0.25], ["Ta", "4c", 0, 0.5544, 0.25], ["N", "4c", 0, 0.7222, 0.25], ["N", "8e", 0.2766, 0, 0]], "relaxed_in": "r²SCAN", "starting_structure": "a calculated one from the Alexandria database"}, "ground_state": {"method": "r²SCAN", "program": "dft", "energy_above_hull_meV_per_atom": 8, "magnetic_order": "none"}, "notes_on_the_results": {"notes": ["The bands have a gap of 2.34 eV, against a gap of 2.36 eV without spin–orbit coupling.", "Within 0.3 eV of their top, the valence bands have maxima at Γ (one valley), at a point near k = (0.35, 0.99, 0) (2 valleys, 0.03 eV lower), at a point near k = (0, 1, 0.38) (2 valleys, 0.05 eV lower), at Γ (one valley, 0.13 eV lower) and further off at other points. Here k is in the reciprocal axes of the conventional cell. Valleys with a barrier of under 15 meV between them count as one.", "The highest power factor is sought among the dopings of 10¹⁷ to 10²¹ per cm³ that give the coefficient the carriers' own sign, and leave the Fermi level within 0.5 eV of the gap. At 600 and 900 K it is still rising at one of those limits."]}, "run_times": {"this_property": ["r²SCAN+SOC single point with band energies, 4 runs (12 atoms, 48 k-points): from 6 s (bands at 4 k-points) to 31 s (bands at 171 k-points) on 16 vCPUs (AMD EPYC), summing to 76 s.", "BoltzTraP2, band interpolation and Boltzmann transport (12 atoms, 11 bands, 436 irreducible k-points): 17 s on 4 vCPUs (AMD EPYC).", "BoltzTraP2, band interpolation and search for valleys (12 atoms, 11 bands, 436 irreducible k-points): 12 s on 4 vCPUs (AMD EPYC).", "Together these used 22 vCPU-minutes."]}}